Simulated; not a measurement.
{"formula": "C35H27N3O2", "space_group": "C2", "property": "electric field gradients and quadrupole couplings", "method": {"name": "r²SCAN+rVV10", "program": "dft", "known_error": "In our tests on 74 crystals, 83 quadrupole couplings of various elements lay typically 10% from the measured ones, and within 25% four times in five, though small ones can be far off."}, "notes": ["The gradients are for atoms at rest. Vzz is the tensor's principal value of largest size. A coupling is the size of eQVzz/h, for the isotope's tabulated quadrupole moment Q (Stone, IAEA, INDC(NDS)-0833, 2021). A site's number counts its element's sites in the structure's order.", "Our tests had no ²H, and no ¹⁴N in a molecule. Where water or a CH₃, NH₃ or NH₄ group turns, a measured coupling is an average, and can be far smaller.", "The remaining notes are on the crystal's structure and ground state.", "In a crystal of molecules, the gap in r²SCAN+rVV10 was typically 35 to 45% narrower than by G₀W₀ in our tests."], "structure": {"cell": {"a": 19.157, "b": 6.472, "c": 13.752, "beta": 130.62}, "sites": [["C", "2a", 0, 0, 0], ["C", "4c", 0.0041, 0.6743, 0.921], ["C", "4c", 0.0059, 0.8902, 0.919], ["C", "4c", -0.0034, 0.5553, 0.1708], ["C", "4c", 0.0057, 0.3172, 0.2931], ["C", "4c", 0.016, 0.5359, 0.3491], ["C", "4c", 0.0767, 0.0404, 0.6867], ["C", "4c", 0.0808, 0.2076, 0.754], ["C", "4c", 0.1129, 0.5858, 0.4685], ["C", "4c", 0.1584, 0.4536, 0.5741], ["C", "4c", 0.157, 0.9458, 0.7272], ["C", "4c", 0.1588, 0.7588, 0.4742], ["C", "4c", 0.1664, 0.2792, 0.8624], ["C", "4c", 0.2053, 0.1649, 0.3122], ["C", "4c", 0.2491, 0.4925, 0.6828], ["C", "4c", 0.2422, 0.0184, 0.8352], ["C", "4c", 0.2466, 0.1857, 0.9028], ["C", "4c", 0.2492, 0.7982, 0.5836], ["H", "2a", 0, 0.1679, 0], ["H", "4c", 0.0111, 0.9702, 0.8549], ["H", "4c", 0.01, -0.0169, 0.6028], ["H", "4c", 0.0333, 0.5594, 0.6366], ["H", "4c", 0.0653, 0.2214, 0.365], ["H", "4c", 0.1239, 0.3177, 0.5717], ["H", "4c", 0.1245, 0.8611, 0.3925], ["H", "4c", 0.1534, 0.815, 0.6749], ["H", "4c", 0.1346, 0.1969, 0.2282], ["H", "4c", 0.1706, 0.4086, 0.916], ["H", "4c", 0.1876, 0.7448, 0.0127], ["H", "4c", 0.1952, 0.4442, 0.1333], ["H", "4c", 0.2162, 0.4339, 0.4132], ["H", "4c", 0.2162, 0.8877, 0.2364], ["O", "4c", 0.0108, 0.6712, 0.7537], ["N", "2a", 0, 0.5665, 0], ["N", "4c", 0.006, 0.3606, 0.1885]], "relaxed_in": "r²SCAN+rVV10", "starting_structure": "a measured one from the Crystallography Open Database"}, "values": {"sites": {"C1": {"Vzz_1e21_V_per_m2": 4.23, "asymmetry": 0.13}, "C2": {"Vzz_1e21_V_per_m2": 2.15, "asymmetry": 0.66}, "C3": {"Vzz_1e21_V_per_m2": 3.55, "asymmetry": 0.17}, "C4": {"Vzz_1e21_V_per_m2": -3.44, "asymmetry": 0.14}, "C5": {"Vzz_1e21_V_per_m2": 2.03, "asymmetry": 0.45}, "C6": {"Vzz_1e21_V_per_m2": 4.22, "asymmetry": 0.17}, "C7": {"Vzz_1e21_V_per_m2": 2.7, "asymmetry": 0.27}, "C8": {"Vzz_1e21_V_per_m2": 2.53, "asymmetry": 0.53}, "C9": {"Vzz_1e21_V_per_m2": 2.51, "asymmetry": 0.53}, "C10": {"Vzz_1e21_V_per_m2": 2.64, "asymmetry": 0.17}, "C11": {"Vzz_1e21_V_per_m2": 3.1, "asymmetry": 0.05}, "C12": {"Vzz_1e21_V_per_m2": 2.83, "asymmetry": 0.14}, "C13": {"Vzz_1e21_V_per_m2": 2.96, "asymmetry": 0.07}, "C14": {"Vzz_1e21_V_per_m2": 3.24, "asymmetry": 0.03}, "C15": {"Vzz_1e21_V_per_m2": 3.21, "asymmetry": 0.1}, "C16": {"Vzz_1e21_V_per_m2": 3.0, "asymmetry": 0.1}, "C17": {"Vzz_1e21_V_per_m2": 2.97, "asymmetry": 0.17}, "C18": {"Vzz_1e21_V_per_m2": 3.23, "asymmetry": 0.1}, "H1": {"Vzz_1e21_V_per_m2": 2.65, "asymmetry": 0.01, "isotope": "2H", "quadrupole_coupling_size_MHz": 0.183, "highest_NQR_line_MHz": 0.138}, "H2": {"Vzz_1e21_V_per_m2": 2.86, "asymmetry": 0.03, "isotope": "2H", "quadrupole_coupling_size_MHz": 0.198, "highest_NQR_line_MHz": 0.15}, "H3": {"Vzz_1e21_V_per_m2": 2.85, "asymmetry": 0.07, "isotope": "2H", "quadrupole_coupling_size_MHz": 0.197, "highest_NQR_line_MHz": 0.151}, "H4": {"Vzz_1e21_V_per_m2": 2.65, "asymmetry": 0.05, "isotope": "2H", "quadrupole_coupling_size_MHz": 0.183, "highest_NQR_line_MHz": 0.14}, "H5": {"Vzz_1e21_V_per_m2": 2.65, "asymmetry": 0.01, "isotope": "2H", "quadrupole_coupling_size_MHz": 0.183, "highest_NQR_line_MHz": 0.138}, "H6": {"Vzz_1e21_V_per_m2": 2.83, "asymmetry": 0.07, "isotope": "2H", "quadrupole_coupling_size_MHz": 0.195, "highest_NQR_line_MHz": 0.15}, "H7": {"Vzz_1e21_V_per_m2": 2.9, "asymmetry": 0.05, "isotope": "2H", "quadrupole_coupling_size_MHz": 0.2, "highest_NQR_line_MHz": 0.152}, "H8": {"Vzz_1e21_V_per_m2": 2.87, "asymmetry": 0.06, "isotope": "2H", "quadrupole_coupling_size_MHz": 0.199, "highest_NQR_line_MHz": 0.152}, "H9": {"Vzz_1e21_V_per_m2": 2.8, "asymmetry": 0.05, "isotope": "2H", "quadrupole_coupling_size_MHz": 0.193, "highest_NQR_line_MHz": 0.148}, "H10": {"Vzz_1e21_V_per_m2": 2.89, "asymmetry": 0.07, "isotope": "2H", "quadrupole_coupling_size_MHz": 0.2, "highest_NQR_line_MHz": 0.153}, "H11": {"Vzz_1e21_V_per_m2": 2.87, "asymmetry": 0.06, "isotope": "2H", "quadrupole_coupling_size_MHz": 0.198, "highest_NQR_line_MHz": 0.151}, "H12": {"Vzz_1e21_V_per_m2": 2.85, "asymmetry": 0.06, "isotope": "2H", "quadrupole_coupling_size_MHz": 0.197, "highest_NQR_line_MHz": 0.15}, "H13": {"Vzz_1e21_V_per_m2": 2.86, "asymmetry": 0.06, "isotope": "2H", "quadrupole_coupling_size_MHz": 0.198, "highest_NQR_line_MHz": 0.151}, "H14": {"Vzz_1e21_V_per_m2": 2.88, "asymmetry": 0.05, "isotope": "2H", "quadrupole_coupling_size_MHz": 0.199, "highest_NQR_line_MHz": 0.152}, "O": {"Vzz_1e21_V_per_m2": 16.2, "asymmetry": 0.75, "isotope": "17O", "quadrupole_coupling_size_MHz": 10.0, "highest_NQR_line_MHz": 2.76}, "N1": {"Vzz_1e21_V_per_m2": -10.2, "asymmetry": 0.28, "Vzz_axis": "along b", "isotope": "14N", "quadrupole_coupling_size_MHz": 5.02, "highest_NQR_line_MHz": 4.12}, "N2": {"Vzz_1e21_V_per_m2": -7.28, "asymmetry": 0.29, "Vzz_axis": "at 44° to its shortest bond (to C)", "isotope": "14N", "quadrupole_coupling_size_MHz": 3.6, "highest_NQR_line_MHz": 2.96}}}, "ground_state": {"method": "r²SCAN+rVV10", "program": "dft", "energy_above_hull_meV_per_atom": 208, "magnetic_order": "none"}, "notes_on_the_results": {"notes": ["By Löwdin's projections, N1's p orbital along the axis of Vzz holds 1.61 electrons, and the two across it 1.13 each on average; N2's p orbital along the axis of Vzz holds 1.56 electrons, and the two across it 1.17 each on average. These counts move charge from anions to cations, so they compare only between sites with like neighbours, and to about 0.03 electron. In our tests such counts followed large changes of a gradient, but not always those of about 10%.", "The remaining notes are on the crystal's structure and ground state.", "Its volume ends 7% smaller than in the measured structure from which it began. The calculation leaves out thermal and zero-point expansion."]}, "run_times": {"this_property": ["r²SCAN+rVV10 single point with electric field gradients (67 atoms, 72 k-points): 34 s on 16 vCPUs (AMD EPYC).", "r²SCAN+rVV10 single point (67 atoms, 72 k-points): 55 s on 16 vCPUs (AMD EPYC).", "Together these used 24 vCPU-minutes."]}}